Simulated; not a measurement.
{"formula": "Mg2SiS4", "space_group": "Pnma", "property": "quasiparticle band gap", "method": {"name": "G₀W₀ from r²SCAN, without phonons or spin–orbit coupling", "program": "dft", "known_error": "In our tests on 44 semiconductors without heavy atoms, none an oxide, G₀W₀ from r²SCAN missed the measured band gap by 0.15 eV on average, and was more often too wide."}, "notes": ["Excitons absorb light below this gap: by some tens of meV in a covalent semiconductor, by up to several tenths of an eV in an oxide, and by 1 to 4 eV where molecular ions or separate groups, such as NO₂⁻ or VO₄³⁻, hold them.", "The DFT code gives the quasiparticle levels, and our own scripts extrapolate them in plane waves and k-points and interpolate them onto a denser mesh of k-points."], "caution": "Some of these results are doubtful; see the notes after them.", "values": {"band_gap_eV": 4.94, "gap_type": "direct", "valence_top_at": "Γ", "conduction_bottom_at": "Γ", "least_direct_gap_eV": 4.94, "numerical_error_eV": 0.06, "quasiparticle_weight_at_valence_top": 0.79, "quasiparticle_weight_at_conduction_bottom": 0.82, "gap_between_the_same_states_in_r²SCAN_eV": 3.46, "gap_between_the_same_states_with_bare_exchange_eV": 10.4}, "structure": {"cell": {"a": 12.722, "b": 7.434, "c": 5.926}, "sites": [["Mg", "4a", 0, 0, 0], ["Mg", "4c", 0.2312, 0.25, 0.4927], ["Si", "4c", 0.4105, 0.25, 0.9059], ["S", "4c", 0.065, 0.25, 0.739], ["S", "4c", 0.4078, 0.25, 0.2611], ["S", "8d", 0.1661, 0.5242, 0.2533]], "relaxed_in": "r²SCAN", "starting_structure": "a calculated one from the Materials Project"}, "ground_state": {"method": "r²SCAN", "program": "dft", "energy_above_hull_meV_per_atom": 0, "band_gap_eV": 3.46, "magnetic_order": "none"}, "notes_on_the_results": {"notes": ["Those differ slightly, which adds to the error of any difference between the runs, and can by itself fail a check.", "On 12 k-points, with the screening and the empty bands cut off at 100 eV, G₀W₀'s gap is an unconverged 4.69 eV. Extrapolating the mesh, from 4 and 12 points, changes that by +0.01 eV. Extrapolating the basis, by runs with harder PAW files and cutoffs of up to 260 eV on a coarser mesh, and by a remainder that is fitted to higher cutoffs in small cells, changes it by +0.24 eV. The numerical error is about ±0.06 eV, mostly from the basis."]}, "run_times": {"this_property": ["G₀W₀@r²SCAN quasiparticle energies with their ground state, 2 runs (28 atoms, 1,369 bands, 100 eV screening cutoff): 22 s (2 k-points) and 33 s (4 k-points) on 4 vCPUs (AMD EPYC).", "G₀W₀@r²SCAN quasiparticle energies with their ground state (28 atoms, 12 k-points, 1,369 bands, 100 eV screening cutoff): 98 s on 16 vCPUs (Intel Xeon).", "G₀W₀@r²SCAN quasiparticle energies with their ground state, 2 runs (28 atoms, 2 k-points): 3.5 min (1,465 bands, 105 eV screening cutoff) and 7.8 min (2,794 bands, 165 eV screening cutoff) on 16 vCPUs.", "G₀W₀@r²SCAN quasiparticle energies with their ground state (28 atoms, 2 k-points, 5,432 bands, 260 eV screening cutoff): 30 min on 60 vCPUs (Intel Xeon).", "r²SCAN single point with band energies (28 atoms, 16 k-points, bands at 4 k-points): 2 s on one H100 GPU.", "Together these used 34 vCPU-hours and 2 s of an H100."]}}